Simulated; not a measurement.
{"conductor": "IrAl (CsCl type)", "grain_boundary": "asymmetric 48.9° boundary (1 -4 0)/(-10 -2 7) (Σ51)", "series": ["Asymmetric high-angle grain boundaries in IrAl (CsCl type)", "The asymmetric 48.9° boundary (1 -4 0)/(-10 -2 7) (Σ51) in cubic conductors"], "method_of_the_energies": "Plane-wave PAW DFT in our DFT code, at 0 K, without vibrations or spin–orbit coupling. The periodic cell has 262 atoms, and two boundaries about 16 Å apart, which an inversion makes alike. r²SCAN relaxed its atoms (to 0.015 eV/Å, on a coarser mesh, and without the program's test for saddles) and its third vector. The energies are single points on a mesh of 18 k-points in the whole zone, in a single layer along the normal, with a Gaussian smearing of 0.15 eV extrapolated to none, and with the search for lower electronic states on. Those in PBEsol and RPBE are on r²SCAN's structures, scaled evenly to each method's own bulk volume. The plane waves fade out smoothly around 570 eV in r²SCAN, 450 eV in PBEsol and 450 eV in RPBE. The boundary's energy is the excess over the perfect crystal, on the same k-points in the plane, so that much of their error cancels.", "method_of_the_resistance": "Landauer transmission at zero bias between two semi-infinite perfect crystals, from plane-wave PAW DFT in our DFT code, in r²SCAN, PBEsol, LAK (the meta-GGA of Lebeda, Aschebrock and Kümmel) and PBEsol+SOC (with spin–orbit coupling), all on one structure. The junction's potential comes from a slab of 380 atoms, with about 15 Å or more of each crystal, k-points that span 38 Å or more, a Gaussian smearing of 0.1 eV and no search for lower electronic states. Each crystal's potential comes from a bulk run of its own. The plane waves fade out smoothly around 570 eV in r²SCAN, 330 eV in PBEsol, 570 eV in LAK and 330 eV in PBEsol+SOC. The conductance per area, G, is averaged over the electrons' energies at 300 K, with the atoms at rest, and is summed over 50 inequivalent k-points in r²SCAN, on a fixed mesh of 12×8. With G₁ and G₂ the perfect crystals' ballistic conductances, the specific resistance is 1/G − (1/G₁ + 1/G₂)/2, a formula that takes the arriving electrons' directions to be randomised. 1 fΩ m² is 10⁻¹⁵ Ω m². The junction is one boundary of the periodic cell, cut midway to the next on each side, and not relaxed again. The program's second, refined self-consistent run was left out.", "structure_found_by": "Learned potentials only proposed the structures. 4 independent searches, and one more from their best, made 15,698 trials on the learned NEP89 and PET-MAD-XS, many with annealing, that varied the grains' slide and the boundary's number of atoms, and exchanged unlike atoms, at the crystal's own composition. The learned PET-MAD ranked the best, and another learned potential annealed the lowest again. r²SCAN relaxed 17 candidates, and this is the lowest that ended soundly, as the relaxation's mesh ranked them. No larger repeat was tried, and the search kept the boundary to a layer about 10 Å thick.", "tests": "These tests began from our usual meshes, which have a single layer of k-points along the normal. We tested one randomly drawn high-angle boundary in each of nine conductors, in r²SCAN. Grains about 1.7 times as thick changed the energy by at most 3%. Outside MoSi2, they changed the resistance by 4% in Cu and by under 2% in the rest. In six, 18 Å of each crystal in place of 11, and a finer sum over k-points, each changed the resistance by under 1%. MoSi2's changed by 7% with a longer slab and by 2% with a finer sum. Searches twice as long, from other seeds, changed the energy by at most 1.9% for eight boundaries in elemental metals and eight in compounds, but two of their resistances by 5 and 9%. For one boundary each in CoAl, RhAl, IrAl, NiSi and NiSi2, 22 Å of each crystal in place of 15 changed the resistance by at most 0.4%, though a crystal's potential had strayed by up to 0.5 eV. On 15 ordered grain boundaries in 11 conductors, 25 Å of each crystal in the slab changed the resistance by at most 0.5%. As a second code, SIESTA with TBtrans repeated 21 of our smaller general boundaries and faults in PBEsol, on the same structures and by the same formula. Of those, 9 had guests, and all were drawn at random. Our DFT code's whole resistance differed from SIESTA's by a median 0.9%, and by at most 19%.", "lab_check": "We found no usable measurement of the resistance of a boundary or fault in such a compound. On elemental metals' clean boundaries this method missed its lab check, as in earlier studies, since real polycrystals resisted up to several times as much. These energies haven't been compared with measurements.", "geometry": {"chosen": "At random, from the boundaries with unlike planes on the two sides that fit a small periodic cell, are turned by over 15° and lie over 10° from a symmetric one, leaving out those near Σ3 to Σ11. It stands for a general boundary, but isn't a draw from a real film's.", "lower grain": {"plane": "(1 -4 0)", "along_x": "[0 0 -1]"}, "upper grain": {"plane": "(-10 -2 7)", "along_x": "[-1 -2 -2]"}, "disorientation_deg": 48.9, "that_smallest_equivalent_rotation's_axis_from_the_boundary's_normal_deg": 46, "sigma": 51, "largest_strain_of_either_grain_in_the_plane_percent": 0.0, "r²SCAN_lattice_constants_A": [2.994, 2.994, 2.994]}, "doubts": ["Some of these results are doubtful; see the notes after them."], "energy_J_m2": {"r²SCAN": 1.69, "PBEsol": 1.65, "RPBE": 1.42}, "resistance": {"r²SCAN": {"specific_resistance_fOhm_m2": 8.89, "conductance_per_fOhm_m2": 0.08295, "perfect_crystal's_ballistic_conductance_per_fOhm_m2": {"lower grain": 0.321, "upper grain": 0.311}, "percent_of_channels_reflected": {"lower grain": 74.1, "upper grain": 73.3}, "percent_that_must_reflect_for_want_of_a_channel_at_the_same_wavevector_of_this_cell": {"lower grain": 16.0, "upper grain": 14.0}, "change_in_the_resistance_on_every_other_k_point_percent": -1.3}, "PBEsol": {"specific_resistance_fOhm_m2": 8.01, "conductance_per_fOhm_m2": 0.09066, "perfect_crystal's_ballistic_conductance_per_fOhm_m2": {"lower grain": 0.336, "upper grain": 0.327}, "percent_of_channels_reflected": {"lower grain": 73.1, "upper grain": 72.3}, "percent_that_must_reflect_for_want_of_a_channel_at_the_same_wavevector_of_this_cell": {"lower grain": 14.0, "upper grain": 12.0}, "change_in_the_resistance_on_every_other_k_point_percent": 0.3}, "LAK": {"specific_resistance_fOhm_m2": 10.5, "conductance_per_fOhm_m2": 0.07108, "perfect_crystal's_ballistic_conductance_per_fOhm_m2": {"lower grain": 0.287, "upper grain": 0.281}, "percent_of_channels_reflected": {"lower grain": 75.2, "upper grain": 74.7}, "percent_that_must_reflect_for_want_of_a_channel_at_the_same_wavevector_of_this_cell": {"lower grain": 17.0, "upper grain": 15.0}, "change_in_the_resistance_on_every_other_k_point_percent": -3.4}, "PBEsol+SOC": {"specific_resistance_fOhm_m2": 8.75, "conductance_per_fOhm_m2": 0.08358, "perfect_crystal's_ballistic_conductance_per_fOhm_m2": {"lower grain": 0.313, "upper grain": 0.31}, "percent_of_channels_reflected": {"lower grain": 73.3, "upper grain": 73.0}, "percent_that_must_reflect_for_want_of_a_channel_at_the_same_wavevector_of_this_cell": {"lower grain": 12.0, "upper grain": 11.0}, "change_in_the_resistance_on_every_other_k_point_percent": -3.8}}, "its_range_across_methods_as_percent_of_their_mean": 28.0, "resistivity_that_one_such_boundary_across_a_line_every_10_nm_would_add_uOhm_cm": {"r²SCAN": 88.9, "PBEsol": 80.1, "LAK": 105, "PBEsol+SOC": 87.5}, "resistance_over_that_of_a_wall_that_scatters_every_electron_at_random": {"r²SCAN": 2.8, "PBEsol": 2.7, "LAK": 3.0, "PBEsol+SOC": 2.7}, "copper_by_the_same_methods": {"of": "the same boundary", "specific_resistance_fOhm_m2": {"r²SCAN": 0.196, "PBEsol": 0.195, "LAK": 0.204}, "this_one's_over_that": {"r²SCAN": 45, "PBEsol": 41, "LAK": 51}}, "another_form_of_this_boundary": {"about": "In r²SCAN, the highest form on which one of the searches ended, as the relaxation's mesh ranked them.", "energy_J_m2": 1.7, "specific_resistance_fOhm_m2": 9.29}, "the_boundary": {"about": "In r²SCAN, against the perfect crystal with as many atoms. An atom is disturbed if its dozen or so nearest neighbours lie, as a root mean square, over 0.26 Å from their places on either side, where one of the wrong element counts as missing.", "repeat's_area_A2": 110.8, "excess_volume_A3_per_A2": 0.57, "disturbed_atoms_per_nm2": 45.1, "thickness_of_their_layer_A": 7.9, "change_in_pairs_within_2.79_A_per_nm2": {"Al–Al": 7.2, "Al–Ir": -39.7, "Ir–Ir": 4.5}, "shortest_distances_A": {"Al–Al": {"here": 2.62, "in_the_bulk": 2.99}, "Al–Ir": {"here": 2.4, "in_the_bulk": 2.59}, "Ir–Ir": {"here": 2.54, "in_the_bulk": 2.99}}, "roomiest_hole's_distance_to_its_atoms_A": {"here": 2.27, "in_the_bulk": 1.67}}, "structure": {"repeat_in_the_plane_A": [[8.9808, 0.0, 0.0], [0.0, 12.3429, 0.0]], "lower_crystal": {"fills_the_heights_below_A": -0.181, "vectors_A": [[-2.9936, 0.0, 0.0], [0.0, -12.3429, 0.0], [0.0, 2.9042, 0.7261]], "atoms_A": [["Ir", 7.484, 6.171, 0.0], ["Al", 5.987, 7.987, -1.089]]}, "atoms_between_A": [["Ir", 7.484, 6.171, -0.002], ["Ir", 4.49, 6.171, 0.0], ["Ir", 1.497, 6.172, 0.002], ["Al", 5.986, 1.45, 0.354], ["Al", 0.001, 1.452, 0.356], ["Al", 2.994, 1.447, 0.363], ["Ir", 4.491, 9.075, 0.726], ["Ir", 7.484, 9.071, 0.737], ["Ir", 1.495, 9.068, 0.758], ["Al", 0.002, 4.355, 1.083], ["Al", 5.987, 4.353, 1.085], ["Al", 2.996, 4.354, 1.095], ["Ir", 4.49, 11.972, 1.444], ["Ir", 7.484, 11.971, 1.448], ["Ir", 1.492, 11.966, 1.458], ["Al", 5.989, 7.252, 1.834], ["Al", -0.001, 7.248, 1.84], ["Al", 2.996, 7.253, 1.842], ["Ir", 7.483, 2.535, 2.139], ["Ir", 1.495, 2.528, 2.163], ["Ir", 4.49, 2.52, 2.169], ["Al", 5.993, 10.146, 2.571], ["Al", 2.993, 10.146, 2.583], ["Al", -0.009, 10.143, 2.586], ["Ir", 7.491, 5.436, 2.881], ["Ir", 1.498, 5.438, 2.882], ["Ir", 4.499, 5.436, 2.885], ["Al", -0.006, 0.698, 3.289], ["Al", 5.999, 0.701, 3.291], ["Al", 2.976, 0.692, 3.293], ["Ir", 4.5, 8.333, 3.619], ["Ir", 7.487, 8.326, 3.662], ["Ir", 1.481, 8.319, 3.67], ["Al", -0.005, 3.603, 3.996], ["Al", 5.988, 3.605, 4.0], ["Al", 3.015, 3.601, 4.006], ["Ir", 4.508, 11.234, 4.323], ["Ir", 7.49, 11.221, 4.369], ["Ir", 1.473, 11.203, 4.374], ["Al", 2.996, 6.508, 4.764], ["Al", 6.029, 6.476, 4.79], ["Al", 8.933, 6.507, 4.807], ["Ir", 1.476, 1.787, 5.051], ["Ir", 4.492, 1.76, 5.059], ["Ir", 7.488, 1.765, 5.07], ["Al", 2.992, 9.415, 5.487], ["Al", 6.043, 9.412, 5.56], ["Al", 8.956, 9.339, 5.628], ["Ir", 4.494, 4.68, 5.744], ["Ir", 1.499, 4.668, 5.745], ["Ir", 7.486, 4.607, 5.789], ["Al", 2.975, 12.301, 6.14], ["Al", 8.881, 0.015, 6.307], ["Al", 6.042, 0.023, 6.347], ["Ir", 4.518, 7.61, 6.448], ["Ir", 1.516, 7.545, 6.59], ["Ir", 7.44, 7.463, 6.694], ["Al", 5.934, 2.778, 6.864], ["Al", 2.887, 2.921, 6.927], ["Al", 8.895, 2.877, 7.143], ["Ir", 4.445, 10.573, 7.179], ["Ir", 7.504, 10.533, 7.312], ["Ir", 1.486, 10.501, 7.329], ["Al", 0.209, 5.643, 7.595], ["Al", 3.058, 5.833, 7.714], ["Ir", 1.519, 1.024, 7.845], ["Ir", 4.317, 1.081, 8.022], ["Al", 6.63, 4.976, 8.143], ["Al", 3.13, 8.649, 8.204], ["Ir", 4.376, 3.998, 8.514], ["Al", 5.852, 9.468, 8.836], ["Ir", 5.446, 7.053, 8.936], ["Al", 6.893, 12.109, 9.11], ["Ir", 6.59, 2.305, 9.222], ["Al", 7.896, 7.044, 9.392], ["Al", 3.3, 11.233, 9.459], ["Ir", 8.584, 4.342, 9.607], ["Al", 0.041, 1.812, 9.687], ["Ir", 0.585, 11.581, 9.723], ["Ir", 1.472, 6.624, 9.759], ["Al", 1.023, 9.147, 9.77], ["Al", 2.129, 3.918, 9.942], ["Ir", 2.61, 1.354, 10.299], ["Al", 3.98, 5.981, 10.551], ["Ir", 3.512, 8.634, 10.573], ["Al", 5.031, 0.95, 10.738], ["Ir", 4.583, 3.472, 10.986], ["Ir", 5.517, 10.788, 10.998], ["Al", 6.007, 8.223, 11.143], ["Ir", 6.546, 5.72, 11.28], ["Al", 8.006, 10.407, 11.372], ["Al", 7.092, 3.211, 11.429], ["Ir", 7.569, 0.612, 11.476], ["Ir", 8.531, 7.929, 11.674], ["Al", 0.117, 5.405, 11.767], ["Ir", 0.606, 2.807, 11.985], ["Al", 1.11, 0.238, 11.999], ["Ir", 1.538, 10.067, 12.17], ["Al", 2.043, 7.496, 12.218], ["Ir", 2.559, 4.977, 12.434], ["Al", 3.066, 2.4, 12.577], ["Ir", 3.581, 12.241, 12.703], ["Al", 4.034, 9.716, 12.771], ["Ir", 4.544, 7.137, 12.964], ["Al", 5.09, 4.626, 13.081], ["Ir", 5.604, 2.039, 13.231], ["Al", 6.07, 11.858, 13.251], ["Ir", 6.575, 9.313, 13.416], ["Al", 7.068, 6.782, 13.492], ["Ir", 7.594, 4.259, 13.681], ["Al", 8.082, 1.695, 13.751], ["Ir", 8.556, 11.498, 13.864], ["Al", 0.091, 8.974, 13.952], ["Ir", 0.588, 6.424, 14.127], ["Al", 1.089, 3.879, 14.251], ["Ir", 1.574, 1.331, 14.391], ["Al", 2.074, 11.133, 14.44], ["Ir", 2.566, 8.592, 14.595], ["Al", 3.071, 6.045, 14.726], ["Ir", 3.576, 3.508, 14.872], ["Al", 4.078, 0.948, 14.953], ["Ir", 4.578, 10.753, 15.086], ["Al", 5.076, 8.216, 15.194], ["Ir", 5.584, 5.678, 15.367], ["Al", 6.089, 3.135, 15.461], ["Ir", 6.583, 0.584, 15.593], ["Al", 7.08, 10.394, 15.677], ["Ir", 7.585, 7.848, 15.821], ["Al", 8.086, 5.32, 15.96], ["Ir", 8.577, 2.777, 16.076], ["Al", 0.089, 0.222, 16.164], ["Ir", 0.59, 10.026, 16.281], ["Al", 1.092, 7.486, 16.422]], "upper_crystal": {"fills_the_heights_above_A": 16.482, "vectors_A": [[8.9808, 0.0, 0.0], [0.0, 12.3429, 0.0], [0.9979, -5.0824, 0.242]], "atoms_A": [["Ir", 3.587, 7.123, 17.027], ["Al", 1.092, 7.486, 16.422]]}}, "notes_on_the_results": {"doubts": ["In r²SCAN, PBEsol, LAK and PBEsol+SOC: a crystal's potential in the slab strays from its bulk's by over 0.15 eV somewhere, so the slab may be too short."]}, "run_times": ["r²SCAN relaxation of the bulk, in our DFT code (2 atoms): 7 s on 16 vCPUs (AMD EPYC).", "search for the boundary's low forms, on the learned potentials NEP89, PET-MAD-XS and PET-MAD, 5 runs: 6,234 to 6,261 s each on 32 vCPUs (AMD EPYC, Intel Xeon).", "anneals by molecular dynamics, and relaxations with a learned potential, and not DFT, 3 runs (262 to 266 atoms): 372 to 421 s each on one shared H100.", "r²SCAN relaxation of a form of the boundary, in our DFT code, 17 runs (262 to 272 atoms): 13 to 23 s each on one H100.", "r²SCAN single points of the grains' perfect crystals, in our DFT code, 2 runs (2 atoms): 7 to 14 s each on one H100.", "r²SCAN single point of the bicrystal, in our DFT code, 2 runs (262 to 264 atoms): 85 to 87 s each on one H100.", "PBEsol relaxation of the bulk, in our DFT code (2 atoms): 7 s on one H200.", "PBEsol single point of the bicrystal, in our DFT code (262 atoms): 59 s on one H100.", "PBEsol single points of the grains' perfect crystals, in our DFT code (2 atoms): 11 s on one H100.", "RPBE relaxation of the bulk, in our DFT code (2 atoms): 13 s on one H200.", "RPBE single point of the bicrystal, in our DFT code (262 atoms): 32 s on one H100.", "RPBE single points of the grains' perfect crystals, in our DFT code (2 atoms): 11 s on one H100.", "r²SCAN transmission in our DFT code, 2 runs (380 to 381 atoms): 290 to 326 s each on one H100.", "PBEsol transmission in our DFT code (380 atoms): 198 s on one H100.", "LAK transmission in our DFT code (380 atoms): 283 s on one H100.", "PBEsol+SOC transmission in our DFT code (380 atoms): 1,409 s on one H100."]}